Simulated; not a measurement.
{"formula": "HgC4N3H5Cl2", "space_group": "P2_1/m", "property": "refractive index and optical absorption", "method": {"name": "r²SCAN+rVV10 by independent particles, moved to HSE06's gap, without excitons, local fields, phonons or spin–orbit coupling", "program": "dft", "known_error": "In our tests on 54 crystals with direct gaps over 1.2 eV, it missed the refractive index measured below the gap by 3% on average, while Abbe numbers were about a quarter too high, and absorption near the edge was often only half the measured."}, "notes": ["Local fields would lower the index and the absorption most for light polarised perpendicular to its chains. If p, d or f levels of Hg form a band edge, spin–orbit coupling mixes them, which can brighten a weak or forbidden transition, though not one that parity forbids, and can shrink the spread between polarisations.", "The onsets share the error of HSE06's gap. In our tests on 150 semiconductors to which it gave 1 to 4 eV, HSE06 missed the measured gap by 0.3 eV on average, and was up to about 1 eV too narrow in ionic ones.", "The remaining notes are on the crystal's structure and ground state.", "The gap in r²SCAN+rVV10 is typically 20 to 30% too narrow, by our tests."], "structure": {"cell": {"a": 3.756, "b": 13.801, "c": 7.025, "beta": 96.64}, "sites": [["Hg", "2a", 0, 0, 0], ["C", "2e", 0.0674, 0.25, 0.083], ["C", "2e", 0.8635, 0.25, 0.4391], ["C", "4f", 0.0861, 0.6646, 0.6581], ["N", "2e", 0.1791, 0.25, 0.9094], ["N", "4f", 0.012, 0.1636, 0.1656], ["H", "2e", 0.7842, 0.25, 0.582], ["H", "4f", 0.128, 0.5946, 0.5943], ["H", "4f", 0.2663, 0.1872, 0.8559], ["Cl", "4f", 0.4781, 0.555, 0.2532]], "relaxed_in": "r²SCAN+rVV10", "starting_structure": "a measured one from the Crystallography Open Database"}, "values": {"refractive_index_at_long_wavelengths": 1.88, "electronic_permittivity": 3.52, "refractive_index_at_589_nm": 1.93, "refractive_index_at_589_nm_by_polarisation": {"at 17° from a": 1.78, "along b": 1.96, "at 11° from c": 2.03}, "birefringence_at_long_wavelengths": 0.228, "birefringence_at_589_nm": 0.251, "abbe_number": 24, "onset_of_direct_absorption_at_1_per_μm_eV": 4.21, "onset_above_band_gap_eV": 0.48, "onset_of_direct_absorption_at_10_per_μm_eV": 4.44, "direct_absorption_at_589_nm_per_μm": 0, "efficiency_of_an_ideal_solar_cell_0.5_μm_thick_by_direct_absorption_percent": 0.0}, "ground_state": {"method": "r²SCAN+rVV10", "program": "dft", "energy_above_hull_meV_per_atom": 184, "magnetic_order": "none"}, "notes_on_the_results": {"notes": ["Every transition is moved up by 0.96 eV, which makes the least direct gap 3.81 eV, as in HSE06. The band gap in HSE06 is 3.74 eV, and without phonons nothing is absorbed between the two.", "The transition across r²SCAN+rVV10's least direct gap, at Γ, is forbidden or nearly so: its Kane energy 2|p|²/m is under 0.01 eV. The first transition at that point whose mean Kane energy is 1 eV or more lies 1.55 eV higher.", "Direct absorption that is under 1 per μm, but can still matter in a thick piece, begins at the least direct gap of 3.81 eV.", "Some polarisation reaches 1 per μm at 4.14 eV, and at 4.40 eV all of them do, a spread of 0.27 eV. The first polarisation lies along b and the last at 23° from a, 90° apart.", "Up to 11 eV, the mean ε₂, smoothed, has peaks of 2.0 at 4.7 eV, 4.5 at 5.9 eV, 4.1 at 7.0 eV and 2.8 at 8.8 eV."]}, "run_times": {"this_property": ["HSE06 single point with band energies (30 atoms, 30 k-points, bands at 6 k-points): 69 s on 16 vCPUs (AMD EPYC).", "r²SCAN+rVV10 single point with independent-particle optics, 2 runs (30 atoms, 56 k-points): 18 s (1 k-point for the optics, 45 empty bands) and 3.5 min (82 empty bands) on 16 vCPUs (AMD EPYC).", "Together these used 79 vCPU-minutes."]}}